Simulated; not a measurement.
{"formula": "Mn4As6S3", "space_group": "R3m", "property": "electric field gradients and quadrupole couplings", "method": {"name": "r²SCAN", "program": "dft", "known_error": "In our tests on 74 crystals, none a known magnet or with a U, 83 quadrupole couplings lay typically 10% from the measured ones, but small ones can be far off, and in four salts with nearly degenerate d orbitals Fe's Mössbauer splittings were mostly 1.6 to 3 times too large."}, "notes": ["The gradients are for atoms at rest. Vzz is the tensor's principal value of largest size. A coupling is the size of eQVzz/h, for the isotope's tabulated quadrupole moment Q (Stone, IAEA, INDC(NDS)-0833, 2021). A site's number counts its element's sites in the structure's order.", "The gradients are those of the magnetic state, whose order, uneven filling of the orbitals or slight distortion can give a site a gradient or an asymmetry that the structure's symmetry forbids. Where it makes a site's atoms differ, the largest is given. An NQR line leaves out the hyperfine field of that order, which would split it.", "The remaining notes are on the crystal's structure and ground state.", "r²SCAN can give a metal moments that are too large, or that the real one lacks, and can choose the wrong order."], "caution": "Some of these results are doubtful; see the notes after them.", "values": {"sites": {"Mn1": {"Vzz_1e21_V_per_m2": 0.15, "asymmetry": 0.0, "isotope": "55Mn", "quadrupole_coupling_size_MHz": 1.18, "highest_NQR_line_MHz": 0.355}, "Mn2": {"Vzz_1e21_V_per_m2": 1.65, "asymmetry": 0.49, "isotope": "55Mn", "quadrupole_coupling_size_MHz": 13.1, "highest_NQR_line_MHz": 3.78}, "As1": {"Vzz_1e21_V_per_m2": 16.3, "asymmetry": 0.0, "Vzz_axis": "along c (towards a neighbouring As)", "isotope": "75As", "quadrupole_coupling_size_MHz": 122, "highest_NQR_line_MHz": 61.1}, "As2": {"Vzz_1e21_V_per_m2": -5.96, "asymmetry": 0.0, "Vzz_axis": "along c (towards a neighbouring As)", "isotope": "75As", "quadrupole_coupling_size_MHz": 44.8, "highest_NQR_line_MHz": 22.4}, "As3": {"Vzz_1e21_V_per_m2": -7.9, "asymmetry": 0.0, "Vzz_axis": "along c", "isotope": "75As", "quadrupole_coupling_size_MHz": 59.4, "highest_NQR_line_MHz": 29.7}, "As4": {"Vzz_1e21_V_per_m2": 20.7, "asymmetry": 0.26, "Vzz_axis": "towards a neighbouring As", "isotope": "75As", "quadrupole_coupling_size_MHz": 155, "highest_NQR_line_MHz": 78.6}, "S": {"Vzz_1e21_V_per_m2": -2.05, "asymmetry": 0.75, "isotope": "33S", "quadrupole_coupling_size_MHz": 3.45, "highest_NQR_line_MHz": 1.88}}}, "structure": {"cell": {"a": 7.129, "c": 17.41}, "sites": [["Mn", "3a", 0, 0, 0], ["Mn", "9b", 0.1503, 0.8497, 0.8652], ["As", "3a", 0, 0, 0.2677], ["As", "3a", 0, 0, 0.4055], ["As", "3a", 0, 0, 0.7731], ["As", "9b", 0.1356, 0.8644, 0.1106], ["S", "9b", 0.1694, 0.8306, 0.6022]], "relaxed_in": "r²SCAN", "starting_structure": "a guess, made by putting other elements into another crystal's structure, and relaxing or resizing it with learned potentials"}, "ground_state": {"method": "r²SCAN", "program": "dft", "energy_above_hull_meV_per_atom": 208, "magnetic_order": "antiferromagnetic"}, "notes_on_the_results": {"notes": ["By Löwdin's projections, As1's p orbital along the axis of Vzz holds 0.98 electrons, and the two across it 1.28 each on average; As3's p orbital along the axis of Vzz holds 1.25 electrons, and the two across it 1.13 each on average; As4's p orbital along the axis of Vzz holds 0.95 electrons, and the two across it 1.27 each on average. These counts move charge from anions to cations, so they compare only between sites with like neighbours, and to about 0.03 electron. In our tests such counts followed large changes of a gradient, but not always those of about 10%.", "At Mn1, Mn2 and S, a coarser mesh of k-points may change the gradient by up to a quarter, or by 0.04 × 10²¹ V/m² where it is small."]}, "run_times": {"this_property": ["r²SCAN single point with electric field gradients, 2 runs (26 atoms, spin-polarised): 49 s (108 k-points) and 82 s (242 k-points) on 16 vCPUs (AMD EPYC).", "r²SCAN single point (26 atoms, 242 k-points, spin-polarised): 1.9 min on 16 vCPUs (AMD EPYC).", "Together these used 65 vCPU-minutes."]}}